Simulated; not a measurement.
{"formula": "Rh5GaB2", "space_group": "Immm", "property": "relaxed structure and formation energy", "method": {"name": "r²SCAN", "program": "dft", "known_error": "On alloys and other crystals with few anions or none in our tests, it missed measured formation enthalpies by 0.05 eV per atom and volumes by 1.5% on average. Its competing phases and elements may have used any of our builds. Put on one zero, their energies agreed within 0.13 meV per atom in nine of ten, but about one magnetic run in fifty ended in another state."}, "notes": ["A learned potential took the relaxation's first steps, and DFT finished it. No distortion of lower symmetry was looked for, except any that an order of spins or orbitals brings, so the crystal may be unstable against one.", "The hull is built from a list of measured and predicted phases of these elements, in the same method. Most of those were relaxed by a learned potential and then loosely by DFT, which in a few left the potential's cell as it was.", "In our tests the cohesive energies of 22 transition metals missed by 0.4 eV per atom on average, and a compound carries its elements' errors in proportion.", "The states at the Fermi level are averaged over about 0.1 eV.", "A label such as Rh1 counts that element's sites, in the structure's order.", "Our list of phases has no other structure of this formula, so none was compared."], "caution": "Some of these results are doubtful; see the notes after them.", "values": {"formation_energy_eV_per_atom": -0.396, "energy_above_hull_meV_per_atom": 23, "cohesive_energy_eV_per_atom": 5.7, "band_gap_eV": 0.0, "states_at_fermi_level_per_eV_per_atom": 0.64, "unenhanced_sommerfeld_coefficient_mJ_per_K2_per_mol_of_atoms": 1.52, "density_g_per_cm3": 10.32, "volume_Å3_per_atom": 12.19, "magnetic_order": "antiferromagnetic", "kind_of_order_is_decided_in_this_method": false, "net_moment_μB_per_formula_unit": 0.0, "dimensions_of_bonding": 3, "is_polar": false, "nearest_neighbours_Å": {"Rh–B": 2.12, "Rh–Ga": 2.74}, "neighbours": {"Rh1": "2 B at 2.62 Å, 10 Rh (8 at 2.72 and 2 at 2.87 Å) and 2 Ga at 2.77 Å", "Rh2": "3 B (2 at 2.12 and 1 at 2.16 Å), 8 Rh at 2.72 to 2.87 Å and 2 Ga at 2.74 Å", "Ga": "10 Rh (8 at 2.74 and 2 at 2.77 Å) and 2 Ga at 2.87 Å [cuboctahedron]", "B": "7 Rh (4 at 2.12, 2 at 2.16 and 1 at 2.62 Å)"}, "lowest_mixture_of_other_formulas": [{"formula": "Rh2B", "space_group": "P2_1/m", "share_of_atoms": 0.75, "formation_energy_eV_per_atom": -0.316, "structure_is_from": "our own calculations"}, {"formula": "RhGa", "space_group": "Pm-3m", "share_of_atoms": 0.25, "formation_energy_eV_per_atom": -0.727, "structure_is_from": "the Materials Project"}], "energy_above_that_mixture_meV_per_atom": 23}, "structure": {"cell": {"a": 2.873, "b": 5.535, "c": 12.266}, "sites": [["Rh", "2a", 0, 0, 0], ["Rh", "8l", 0, 0.2531, 0.348], ["Ga", "2d", 0.5, 0, 0.5], ["B", "4i", 0, 0, 0.214]], "relaxed_in": "r²SCAN", "before_relaxation": {"source": "a calculated one from the Alexandria database", "space_group": "Immm", "cell": {"a": 2.898, "b": 5.574, "c": 12.41}, "sites": [["Rh", "2a", 0, 0, 0], ["Rh", "8l", 0, 0.2529, 0.3477], ["Ga", "2d", 0.5, 0, 0.5], ["B", "4i", 0, 0, 0.214]]}}, "notes_on_the_results": {"notes": ["The formation energy is relative to fcc Rh, α-Ga and α-rhombohedral B.", "The magnetic order is undecided, since the lowest states are too close to rank with confidence. DFT often gives a metal weak moments that the real one lacks, so this one's may not be real."]}, "run_times": {"relaxation_and_ground_state": ["The learned potential PET-MAD, first guess at the structure, which DFT may not use (8 atoms): 9 s on 4 vCPUs (Intel Xeon).", "r²SCAN single point, 6 runs (8 atoms): from 8 s (432 k-points, light settings) to 18 s (432 k-points, spin-polarised, light settings) on 4 vCPUs (AMD EPYC), summing to 76 s.", "r²SCAN single point, 7 runs (spin-polarised): from 11 s (16 atoms, 216 k-points, light settings) to 26 s (16 atoms, 200 k-points, light settings) on 16 vCPUs (AMD EPYC), summing to 1.9 min.", "r²SCAN relaxation, 2 runs (8 atoms, 400 k-points, spin-polarised, 6 steps): 15 to 17 s each on 16 vCPUs (AMD EPYC).", "r²SCAN single point with band energies (16 atoms, 480 k-points, bands at 356 k-points, spin-polarised): 53 s on 16 vCPUs (AMD EPYC).", "Together these used 60 vCPU-minutes."]}}